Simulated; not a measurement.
{"formula": "Ti3GaC2", "space_group": "P6_3/mmc", "property": "Seebeck coefficient against doping and temperature", "of": {"carriers": "electrons"}, "method": {"name": "Boltzmann equation at a constant relaxation time, on HSE06's bands with spin–orbit coupling, as our own script fitted them to its levels and r²SCAN's", "program": "The DFT code and BoltzTraP2 26.3.1", "known_error": "In our tests on five undoped semimetals at 300 K, it had the wrong sign in two, and missed the measured coefficients by 8 to 79 μV/K, while it gave another, Fe₂VAl, a false gap of about 1 eV. In later tests with the DFT code on ScAs and WSi₂, whose bands overlap by over 1 eV, it had the right signs, and missed their small coefficients by up to 7 μV/K. Our only test on a doped crystal whose bands overlap by over 0.1 eV in r²SCAN was Cu₃SbSe₄, which is really a semiconductor, and there it missed measured coefficients by up to 370 μV/K. Our checks add no k-points between the lines that a note describes, so a value can occasionally be off by several times what they show, above all where many bands cross near an edge, as in a supercell."}, "notes": ["Each mass is that of one parabolic band with as many electrons and the same conductivity or Seebeck coefficient. Those are of the electrons alone, and count the undoped crystal's own among them. The Seebeck mass is null where no such band was found.", "The values without an axis are for grains of all orientations side by side.", "While one sign of carrier conducts, the coefficient depends on how the relaxation time changes with energy, and not on its length. The second set of values has scattering in proportion to the density of states, which in doped crystals missed measurements by more, nearly always falling short, and sometimes had the wrong sign. Among undoped semimetals it had the measured sign in CoSi, NbP, NbAs, TaAs and ScAs, but on r²SCAN's bands not in Fe₂VAl.", "Doping only moves the Fermi level in the static crystal's bands, which is crude at 10²¹ per cm³. Phonon drag and polarons are left out, and whether the crystal can be so doped or so heated isn't calculated."], "caution": "Some of these results are doubtful; see the notes after them.", "values": {"net_doping_per_cm3": [1e+18, 1e+19, 1e+20, 1e+21], "seebeck_coefficient_microvolt_per_K": {"300 K": [8, 8, 8, 8], "600 K": [15, 15, 15, 14], "900 K": [19, 19, 19, 18]}, "seebeck_coefficient_with_scattering_by_density_of_states_microvolt_per_K": {"300 K": [14, 14, 14, 14], "600 K": [19, 19, 19, 19], "900 K": [21, 21, 21, 22]}, "seebeck_coefficient_by_axis_microvolt_per_K": {"a": {"300 K": [8, 8, 8, 10], "600 K": [16, 16, 16, 17], "900 K": [21, 21, 21, 22]}, "c": {"300 K": [-2, -2, -3, -10], "600 K": [-2, -2, -3, -15], "900 K": [-7, -7, -9, -20]}}, "conductivity_over_relaxation_time_1e18_per_ohm_m_s": {"300 K": [300, 300, 300, 280], "600 K": [300, 300, 300, 280], "900 K": [300, 300, 300, 290]}, "conductivity_over_relaxation_time_by_axis_1e18_per_ohm_m_s": {"a": {"300 K": [420, 420, 410, 390], "600 K": [420, 420, 410, 390], "900 K": [420, 420, 410, 390]}, "c": {"300 K": [63, 63, 63, 66], "600 K": [68, 68, 68, 70], "900 K": [73, 73, 73, 75]}}, "undoped_seebeck_coefficient_microvolt_per_K": {"300 K": 8, "600 K": 15, "900 K": 19}, "undoped_seebeck_coefficient_with_scattering_by_density_of_states_microvolt_per_K": {"300 K": 14, "600 K": 19, "900 K": 21}, "undoped_seebeck_coefficient_by_axis_microvolt_per_K": {"a": {"300 K": 8, "600 K": 16, "900 K": 21}, "c": {"300 K": -2, "600 K": -2, "900 K": -7}}, "undoped_conductivity_over_relaxation_time_1e18_per_ohm_m_s": {"300 K": 300, "600 K": 300, "900 K": 300}, "undoped_conductivity_over_relaxation_time_by_axis_1e18_per_ohm_m_s": {"a": {"300 K": 420, "600 K": 420, "900 K": 420}, "c": {"300 K": 63, "600 K": 68, "900 K": 73}}, "undoped_carriers_of_each_sign_per_cm3": {"300 K": 8e+21, "600 K": 8e+21, "900 K": 8.1e+21}, "fermi_level_above_the_conduction_band_bottom_eV": {"300 K": [1.41, 1.41, 1.42, 1.46], "600 K": [1.41, 1.41, 1.41, 1.46], "900 K": [1.41, 1.41, 1.41, 1.46]}, "conductivity_mass_in_electron_masses": {"300 K": [1.9, 1.9, 1.9, 2.0], "600 K": [1.8, 1.8, 1.8, 1.9], "900 K": [1.8, 1.8, 1.8, 1.9]}, "seebeck_mass_in_electron_masses": {"300 K": [null, null, null, null], "600 K": [null, null, null, null], "900 K": [null, null, null, null]}, "overlap_of_these_bands_eV": 2.48}, "structure": {"cell": {"a": 3.078, "c": 18.25}, "sites": [["Ti", "2a", 0, 0, 0], ["Ti", "4f", "1/3", "2/3", 0.1296], ["Ga", "2b", 0, 0, 0.25], ["C", "4f", "1/3", "2/3", 0.5709]], "relaxed_in": "r²SCAN", "starting_structure": "a calculated one from the Materials Cloud three-dimensional crystals database, as copied in the data set Massive Atomic Diversity"}, "ground_state": {"method": "r²SCAN", "program": "dft", "energy_above_hull_meV_per_atom": 0, "magnetic_order": "none"}, "notes_on_the_results": {"notes": ["The bands are r²SCAN's, corrected by a fit to HSE06's own levels at 49 k-points. Near the edges the fit misses a point that is left out of it by about 7 meV, on average.", "The bands have an overlap of 2.48 eV, against an overlap of 1.91 eV in r²SCAN with spin–orbit coupling. A narrow gap or an overlap can change much with the method, and these results with it.", "The sums count the calculated bands' states within 1.2 eV of the band edges, with BoltzTraP2's limit on the Fermi function's argument (fd._FD_XMAX) set to 60. For the second set, our script finds the mean squared velocity at each energy in bins of 0.005 meV, on up to eight randomly shifted k-meshes.", "BoltzTraP2 interpolated the bands from 1,998 k-points that symmetry leaves distinct, and misses further points in and around the overlap by about 3 meV. The crystal's lattice planes lie up to 18.2 Å apart, so each k-point near a band edge was put on a line of 16 across the zone, at right angles to those planes. As a check, the sums were repeated with lines of half as many, and with a Fourier series that is smoother from one line to the next, and on a coarser mesh of the interpolated bands, each time with other random shifts. That changes the given tables of Seebeck coefficients and conductivities by 3% or less, with a coefficient's size taken as at least 86 μV/K and at most 500.", "If the real crystal has a gap, even HSE06 may leave it too narrow or closed, since the structure was relaxed without one, which can move the bonds that set it.", "The undoped crystal's own electrons and holes change the coefficient by 10 μV/K or more up to 10²¹ per cm³ at 300 K, up to 10²¹ at 600 K and up to 10²¹ at 900 K, and the second set's often at heavier doping and lower temperature too. Those values, of which some even have their sign reversed, hang on the overlap, and on giving electrons and holes the same relaxation time.", "The undoped values hang on the overlap, and the coefficient above all on the assumption that electrons and holes have the same relaxation time.", "No doping that was calculated gives the coefficient the carriers' own sign, so they have no power factor."]}, "run_times": {"this_property": ["r²SCAN+SOC single point with band energies, 24 runs (12 atoms, 507 k-points): from 13 s (bands at 7 k-points) to 38 s (bands at 110 k-points) on 16 vCPUs, summing to 10 min.", "Gaussian-process model of a hybrid's correction to the bands, 4 runs: 1 to 2 s each on 4 vCPUs (Intel Xeon), summing to 6 s.", "HSE06+SOC single point with band energies, 3 runs (12 atoms, 36 k-points, light settings): from 6.0 min (bands at 12 k-points) to 8.2 min (bands at 18 k-points) on 16 vCPUs (AMD EPYC), summing to 21 min.", "BoltzTraP2, band interpolation and Boltzmann transport, 4 runs (12 atoms, 21 bands): from 94 s (1,570 irreducible k-points) to 2.6 min (1,998 irreducible k-points) on 4 vCPUs (AMD EPYC), summing to 8.9 min.", "Together these used 9.0 vCPU-hours."]}}